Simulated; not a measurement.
{"material": "Al(001) on C-ended MoC(0001) (tungsten carbide structure)", "family": "metal films on ceramics with which they would react", "design": {"metal": "Al(001)", "substrate": "MoC(0001):C"}, "interface": "Al(001) on C-ended MoC(0001) (tungsten carbide structure)", "metal_structure": "fcc", "model": "A clean film on a clean face, at 0 K. It is strained to a common cell with at least six of its atoms to a layer, and never to a smaller one or a multiple of that, even where the two lattices match, so it usually meets the face at many different sites. The work of adhesion is the work to part them, or twice the metal's surface energy if that is less. The contact angle follows from it by the Young–Dupré equation.", "method": "r²SCAN+rVV10 with PAW at 450 eV, in the DFT code. The learned potential PET-MAD searched for the face's reconstruction and the film's placing, and DFT relaxed the lowest that it found, with the ceramic's lower half held and the film's outer layers rigid. There is no dipole correction. Each material's crystal and surface energy, and an insulator's band edges, were calculated once beforehand, and aren't among this design's timed runs.", "check_against_measurements": {"summary": "This method failed its check. On 45 pairs that would react, changes in the work of adhesion were 1.3 J/m² from those of liquid drops, mostly read at second hand, where 0.45 was allowed and predicting none gives 0.94. Under half of the large changes had the right sign. The drops' works were divided by 0.78, for temperature. A real drop lies on the products of its reaction, while this film lies on the unreacted crystal. The angle was not scored, and the height and any barrier are unchecked.", "properties": {}}, "warnings": ["This face's ending names its highest atoms, or an ionic crystal's highest cation, which needn't make up its whole outer plane."], "caution": "Some of these results are doubtful; see the notes after them.", "work_of_adhesion_J_per_m2": 2.39, "work_to_part_J_per_m2": 6.62, "work_to_part_before_sides_relax_J_per_m2": 8.41, "work_to_part_by_PET_MAD_J_per_m2": 6.46, "given_back_as_sides_relax_J_per_m2": {"film": 0.29, "ceramic": 1.5}, "contact_angle_degrees": 0, "metal_surface_energy_J_per_m2": 1.2, "ceramic_surface_energy_mean_of_both_faces_J_per_m2": 5.04, "first_layer_above_highest_ceramic_atom_angstrom": 1.04, "first_layer_to_nearest_ceramic_atom": {"Al–Mo": {"least_angstrom": 2.86, "mean_angstrom": 2.92, "film_atoms": 11, "film_atoms_near_the_least": 11, "near_means_within_angstrom": 0.35}, "Al–C": {"least_angstrom": 1.94, "mean_angstrom": 1.97, "film_atoms": 11, "film_atoms_near_the_least": 11, "near_means_within_angstrom": 0.35}}, "in_the_top_angstrom_of_a_cell_of_the_bare_face": "1 C", "area_angstrom2": 87.8, "film_principal_strains": [0.0301, -0.0268], "angle_as_laid_between_film_shortest_in_plane_bond_and_face_shortest_repeat_degrees": 13.9, "k_mesh": [3, 3, 1], "crystals": ["MoC is indexed in P-6m2, with a = 2.906 Å, c = 2.815 Å, as DFT relaxed it. It started from the Materials Project's entry mp-2305, which PET-MAD relaxed first."], "structure_relaxed_by_PET_MAD": {"cell_angstrom": [[-8.718, 0.0, 0.0], [2.906, -10.067, 0.0], [0.0, 0.0, 25.437]], "elements": ["Mo", "Mo", "Mo", "Mo", "Mo", "Mo", "Mo", "Mo", "Mo", "Mo", "Mo", "Mo", "C", "C", "C", "C", "C", "C", "C", "C", "C", "C", "C", "C", "Mo", "Mo", "Mo", "Mo", "Mo", "Mo", "Mo", "Mo", "Mo", "Mo", "Mo", "Mo", "C", "C", "C", "C", "C", "C", "C", "C", "C", "C", "C", "C", "Mo", "Mo", "Mo", "Mo", "Mo", "Mo", "Mo", "Mo", "Mo", "Mo", "Mo", "Mo", "C", "C", "C", "C", "C", "C", "C", "C", "C", "C", "C", "C", "Al", "Al", "Al", "Al", "Al", "Al", "Al", "Al", "Al", "Al", "Al", "Al", "Al", "Al", "Al", "Al", "Al", "Al", "Al", "Al", "Al", "Al", "Al", "Al", "Al", "Al", "Al", "Al", "Al", "Al", "Al", "Al", "Al", "Al", "Al", "Al", "Al", "Al", "Al", "Al", "Al", "Al", "Al", "Al"], "positions_angstrom": [[-4.359, -7.55, 5.5], [-5.812, -5.033, 5.5], [-7.265, -2.516, 5.5], [-1.453, -7.55, 5.5], [-2.906, -5.033, 5.5], [-4.359, -2.516, 5.5], [-2.906, -10.066, 5.5], [1.453, -7.55, 5.5], [0.0, -5.033, 5.5], [-1.453, -2.516, 5.5], [0.0, -10.066, 5.5], [-5.812, -10.066, 5.5], [-4.359, -5.872, 6.826], [-5.812, -3.356, 6.826], [-7.265, -0.839, 6.826], [-1.453, -5.872, 6.826], [-2.906, -3.356, 6.826], [-4.359, -0.839, 6.826], [-2.906, -8.389, 6.826], [1.453, -5.872, 6.826], [0.0, -3.356, 6.826], [-1.453, -0.839, 6.826], [0.0, -8.389, 6.826], [-5.812, -8.389, 6.826], [-4.359, -7.55, 8.279], [-5.812, -5.033, 8.279], [-7.265, -2.517, 8.279], [-1.453, -7.55, 8.279], [-2.906, -5.033, 8.279], [-4.359, -2.517, 8.279], [-5.812, 0.0, 8.279], [1.453, -7.55, 8.279], [0.0, -5.033, 8.279], [-1.453, -2.517, 8.279], [-2.906, 0.0, 8.279], [0.0, 0.0, 8.279], [-4.362, -5.872, 9.681], [-5.814, -3.364, 9.677], [-7.264, -0.83, 9.686], [-1.452, -5.872, 9.663], [-2.904, -3.352, 9.666], [-4.355, -0.83, 9.688], [-2.912, -8.392, 9.683], [1.455, -5.874, 9.681], [0.001, -3.354, 9.667], [-1.45, -0.835, 9.69], [0.006, -8.392, 9.685], [-5.812, -8.388, 9.692], [-4.358, -7.539, 11.111], [-5.82, -5.035, 11.114], [-7.254, -2.517, 11.092], [-1.455, -7.556, 11.092], [-2.893, -5.019, 11.129], [-4.373, -2.511, 11.087], [-5.808, 0.003, 11.115], [1.448, -7.54, 11.119], [-0.013, -5.024, 11.137], [-1.448, -2.532, 11.131], [-2.901, 0.002, 11.119], [0.004, 0.006, 11.11], [-4.356, -5.863, 12.473], [-5.842, -3.386, 12.491], [-7.266, -0.853, 12.489], [-1.453, -5.868, 12.377], [-2.907, -3.352, 12.374], [-4.35, -0.84, 12.48], [-2.904, -8.36, 12.484], [1.435, -5.862, 12.475], [0.018, -3.372, 12.386], [-1.439, -0.828, 12.494], [-0.015, -8.346, 12.485], [-5.812, -8.358, 12.487], [-5.835, -11.833, 13.497], [-7.384, -4.187, 13.615], [-4.298, -4.173, 13.487], [-5.813, -6.676, 13.542], [-7.277, -9.198, 13.511], [-8.699, -11.823, 13.495], [-8.79, -6.6, 13.577], [-10.173, -9.199, 13.541], [-2.906, -11.759, 13.528], [-11.553, -6.623, 13.527], [-4.348, -9.217, 13.505], [-2.223, -10.382, 15.917], [-2.936, -13.123, 15.9], [-3.22, -4.02, 15.941], [-4.087, -6.752, 15.934], [-4.887, -9.504, 16.036], [-5.613, -12.304, 16.033], [-6.668, -5.752, 15.933], [-7.521, -8.507, 16.02], [-8.263, -11.308, 16.022], [-9.292, -4.96, 15.867], [-10.167, -7.627, 15.9], [-3.924, -11.304, 17.942], [-7.623, -3.983, 17.942], [-4.981, -4.898, 17.942], [-5.774, -7.643, 17.942], [-6.566, -10.389, 17.942], [-7.359, -13.134, 17.942], [-8.415, -6.728, 17.942], [-9.208, -9.474, 17.942], [-1.282, -12.219, 17.942], [-11.057, -5.813, 17.942], [-3.132, -8.558, 17.942], [-2.207, -10.389, 19.937], [-3.0, -13.134, 19.937], [-3.264, -3.983, 19.937], [-4.056, -6.728, 19.937], [-4.849, -9.473, 19.937], [-5.641, -12.219, 19.937], [-6.698, -5.813, 19.937], [-7.491, -8.558, 19.937], [-8.283, -11.304, 19.937], [-9.34, -4.898, 19.937], [-10.132, -7.643, 19.937]]}, "structure_relaxed_by_DFT": {"cell_angstrom": [[-8.718, 0.0, 0.0], [2.906, -10.067, 0.0], [0.0, 0.0, 25.437]], "elements": ["Mo", "Mo", "Mo", "Mo", "Mo", "Mo", "Mo", "Mo", "Mo", "Mo", "Mo", "Mo", "C", "C", "C", "C", "C", "C", "C", "C", "C", "C", "C", "C", "Mo", "Mo", "Mo", "Mo", "Mo", "Mo", "Mo", "Mo", "Mo", "Mo", "Mo", "Mo", "C", "C", "C", "C", "C", "C", "C", "C", "C", "C", "C", "C", "Mo", "Mo", "Mo", "Mo", "Mo", "Mo", "Mo", "Mo", "Mo", "Mo", "Mo", "Mo", "C", "C", "C", "C", "C", "C", "C", "C", "C", "C", "C", "C", "Al", "Al", "Al", "Al", "Al", "Al", "Al", "Al", "Al", "Al", "Al", "Al", "Al", "Al", "Al", "Al", "Al", "Al", "Al", "Al", "Al", "Al", "Al", "Al", "Al", "Al", "Al", "Al", "Al", "Al", "Al", "Al", "Al", "Al", "Al", "Al", "Al", "Al", "Al", "Al", "Al", "Al", "Al", "Al"], "positions_angstrom": [[-4.359, -7.55, 5.5], [-5.812, -5.033, 5.5], [-7.265, -2.516, 5.5], [-1.453, -7.55, 5.5], [-2.906, -5.033, 5.5], [-4.359, -2.516, 5.5], [-2.906, -10.066, 5.5], [1.453, -7.55, 5.5], [0.0, -5.033, 5.5], [-1.453, -2.516, 5.5], [0.0, -10.066, 5.5], [-5.812, -10.066, 5.5], [-4.359, -5.872, 6.826], [-5.812, -3.356, 6.826], [-7.265, -0.839, 6.826], [-1.453, -5.872, 6.826], [-2.906, -3.356, 6.826], [-4.359, -0.839, 6.826], [-2.906, -8.389, 6.826], [1.453, -5.872, 6.826], [0.0, -3.356, 6.826], [-1.453, -0.839, 6.826], [0.0, -8.389, 6.826], [-5.812, -8.389, 6.826], [-4.359, -7.55, 8.279], [-5.812, -5.033, 8.279], [-7.265, -2.517, 8.279], [-1.453, -7.55, 8.279], [-2.906, -5.033, 8.279], [-4.359, -2.517, 8.279], [-5.812, 0.0, 8.279], [1.453, -7.55, 8.279], [0.0, -5.033, 8.279], [-1.453, -2.517, 8.279], [-2.906, 0.0, 8.279], [0.0, 0.0, 8.279], [-4.36, -5.873, 9.662], [-5.813, -3.366, 9.655], [-7.263, -0.836, 9.663], [-1.453, -5.874, 9.656], [-2.904, -3.357, 9.656], [-4.355, -0.836, 9.663], [-2.909, -8.39, 9.662], [1.453, -5.876, 9.662], [0.0, -3.358, 9.657], [-1.45, -0.839, 9.664], [0.005, -8.391, 9.663], [-5.811, -8.388, 9.67], [-4.354, -7.546, 11.095], [-5.818, -5.036, 11.1], [-7.255, -2.519, 11.078], [-1.45, -7.56, 11.082], [-2.892, -5.028, 11.112], [-4.367, -2.518, 11.076], [-5.805, -0.001, 11.094], [1.45, -7.549, 11.099], [-0.012, -5.031, 11.116], [-1.45, -2.537, 11.11], [-2.902, -0.004, 11.097], [0.006, -0.001, 11.092], [-4.359, -5.875, 12.459], [-5.828, -3.378, 12.472], [-7.266, -0.846, 12.464], [-1.442, -5.87, 12.401], [-2.906, -3.369, 12.386], [-4.343, -0.845, 12.463], [-2.895, -8.371, 12.465], [1.442, -5.88, 12.468], [0.002, -3.372, 12.392], [-1.446, -0.836, 12.458], [-0.0, -8.368, 12.471], [-5.807, -8.381, 12.459], [-5.833, -11.816, 13.464], [-7.362, -4.189, 13.56], [-4.312, -4.189, 13.492], [-5.807, -6.711, 13.538], [-7.26, -9.235, 13.506], [-8.692, -11.835, 13.476], [-8.769, -6.644, 13.582], [-10.16, -9.218, 13.537], [-2.903, -11.744, 13.512], [-11.556, -6.639, 13.517], [-4.332, -9.22, 13.497], [-2.314, -10.341, 15.902], [-3.004, -13.088, 15.882], [-3.273, -3.958, 15.926], [-4.143, -6.716, 15.904], [-4.986, -9.467, 16.003], [-5.683, -12.234, 16.012], [-6.722, -5.695, 15.888], [-7.563, -8.393, 15.961], [-8.323, -11.193, 15.974], [-9.343, -4.901, 15.846], [-10.215, -7.597, 15.894], [-3.974, -11.274, 17.926], [-7.672, -3.953, 17.926], [-5.031, -4.868, 17.926], [-5.823, -7.614, 17.926], [-6.616, -10.359, 17.926], [-7.408, -13.104, 17.926], [-8.465, -6.698, 17.926], [-9.258, -9.444, 17.926], [-1.332, -12.189, 17.926], [-11.107, -5.783, 17.926], [-3.181, -8.529, 17.926], [-2.257, -10.359, 19.921], [-3.049, -13.104, 19.921], [-3.314, -3.953, 19.921], [-4.106, -6.698, 19.921], [-4.898, -9.444, 19.921], [-5.691, -12.189, 19.921], [-6.748, -5.783, 19.921], [-7.54, -8.529, 19.921], [-8.333, -11.274, 19.921], [-9.39, -4.868, 19.921], [-10.182, -7.614, 19.921]]}, "work_of_adhesion_is_capped": "The calculated work to part is larger than the metal's own work of cohesion, so the work of adhesion is the latter. The work to part is the interface's, and a margin of under about 0.1 J/m² doesn't settle which would break first.", "notes_on_the_results": {"warnings": ["The first layer's atoms have moved sideways against one another by 1.0 Å in rms, so that layer has turned or rearranged under the rest of the film, and the results are for that structure. In PET-MAD this placing takes 6.46 J/m² to part, against a median of 6.02 for all 16.", "The ceramic's top, from which the height is taken, is at its highest C, and 0.24 Å above the bare face's. Of the atoms in its outer 1 Å, 12 of 12 C have risen by 0.16 to 0.24 Å.", "Relaxed from where they part, the two sides would give 6.79 J/m². The work to part is less, since a side lies lower when it's relaxed as it was first made.", "By PET-MAD's energies of known phases, these two would react, by 0.25 eV an atom. This is their contact before any new phase has grown."]}, "run_times": ["search of a film's placings with PET-MAD (116 atoms): 215 s on 16 vCPUs (AMD EPYC).", "r²SCAN+rVV10 relaxation of a slab, 6 runs (44 to 116 atoms): 33 to 920 s each on 16 vCPUs (AMD EPYC, Intel Xeon)."]}